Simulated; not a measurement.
{"formula": "Ni9O10", "space_group": "P-1", "property": "surface energy and band edges", "of": {"face": "(1 -1 0)", "termination": "half a plane of NiO2, with Ni at 0.42 Å beneath it as cut"}, "method": {"name": "r²SCAN+U (U = 2.4 eV on Ni) on a slab", "program": "dft"}, "notes": ["The cut leaves half of one plane on each side, and a face that ends in a whole plane can have very different values.", "The cut breaks 31.6 Ni–O (1.88 to 2.15 Å) bonds per nm², for the two new faces together.", "In the slab, the orbitals that have a U started from the crystal's own filling. The free atoms were slightly shaken. The outer ions' other fillings weren't searched, and one may lie lower.", "The slab is bare and stoichiometric. A learned potential (PET-OMat) chose its cut and starting positions, from which r²SCAN+U relaxed it.", "The remaining notes are on the crystal's structure and ground state.", "In our tests on oxides of divalent Mn or Ni, the gap in r²SCAN with a U was mostly too narrow, by up to 1.8 eV.", "r²SCAN+U can choose the wrong magnetic order, or give one to a crystal that really has none."], "caution": "Some of these results are doubtful; see the notes after them.", "values": {"surface_energy_J_per_m2": null, "ionisation_energy_eV": null, "electron_affinity_eV": null}, "structure": {"cell": {"a": 5.072, "b": 5.848, "c": 6.625, "alpha": 102.81, "beta": 98.16, "gamma": 106.9}, "sites": [["Ni", "1a", 0, 0, 0], ["Ni", "2i", 0.1989, 0.8934, 0.392], ["Ni", "2i", 0.2031, 0.4035, 0.3935], ["Ni", "2i", 0.39, 0.7949, 0.7991], ["Ni", "2i", 0.4024, 0.3036, 0.8047], ["O", "2i", 0.1105, 0.9421, 0.7017], ["O", "2i", 0.1192, 0.4616, 0.6889], ["O", "2i", 0.3277, 0.8868, 0.1137], ["O", "2i", 0.3316, 0.3349, 0.1085], ["O", "2i", 0.4974, 0.2462, 0.5053]], "relaxed_in": "r²SCAN+U (U = 2.4 eV on Ni)", "starting_structure": "a calculated one from the Materials Project", "slab": {"atoms": 114, "thickness_A": 13.0, "surface_cell": {"a": 6.53, "b": 12.84, "gamma": 79.0}}}, "ground_state": {"method": "r²SCAN+U", "program": "dft", "energy_above_hull_meV_per_atom": 42, "magnetic_order": "antiferromagnetic"}, "notes_on_the_results": {"notes": ["The slab, or the cell that it's set against, may not have kept the crystal's state of spins and orbitals, since the slab has under a quarter of that cell's gap. So its figures are unreliable, and none is given as a value."], "on_the_method": {"known_error": "None applies, since it gives no value."}}, "run_times": {"this_property": ["The learned potential PET-OMat, first guess at the structure, which DFT may not use (38 atoms): 8 s on 4 vCPUs (Intel Xeon).", "The learned potential PET-OMat, screening and relaxations of candidate slabs, 6 runs: from 7 s (at most 96 atoms) to 6.6 min (at most 171 atoms, 13 faces) on 16 vCPUs (AMD EPYC), summing to 13 min.", "r²SCAN+U relaxation in a fixed cell, 10 runs (spin-polarised): from 5.6 min (114 atoms, 8 k-points, cell with vacuum, 10 steps) to 39 min (190 atoms, 8 k-points, cell with vacuum, 6 steps) on 16 vCPUs, summing to 2.7 h.", "r²SCAN+U relaxation in a fixed cell (190 atoms, 8 k-points, spin-polarised, cell with vacuum, 6 steps): 13 min on 32 vCPUs (Intel Xeon).", "r²SCAN+U single point, 11 runs (spin-polarised): from 36 s (38 atoms, 120 k-points) to 32 min (190 atoms, 15 k-points, cell with vacuum) on 16 vCPUs, summing to 1.9 h.", "r²SCAN+U single point with band energies, 5 runs (spin-polarised): from 17 s (38 atoms, 50 k-points, bands at 1 k-point) to 44 min (190 atoms, 15 k-points, bands at 17 k-points, cell with vacuum) on 16 vCPUs, summing to 1.7 h.", "HSE06 single point with band energies (38 atoms, 24 k-points, bands at 3 k-points, spin-polarised): 1.9 min on 32 vCPUs (AMD EPYC).", "Together these used 114 vCPU-hours.", "These runs were for 4 cuts of its faces together."]}}